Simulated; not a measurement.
{"subject": "A step of wet etching: the Si–O bond of Si(OH)₃–OSi(OH)₃, attacked in water by H₃PO₄, with 1 further water molecule", "context": "The cluster is a free molecule that stands for one site of SiO₂, with no lattice to hold it. The etchant is met in hot phosphoric acid. Clusters and etchants are crossed systematically, so this needn't be a workable etch, and one step's rate isn't a film's etch rate.", "cluster_smiles": "O[Si](O)(O)[O:2][Si:1](O)(O)O", "etchant_smiles": "[OH:3]P(O)(O)=O", "numbered_atoms": "1 is the centre, 2 leaves it, and 3 or an atom like it attacks. Protons on N, O, S and halogens are free to move, so the names are of the starting forms.", "total_charge": 0, "method": {"search": "A learned potential (OrbMol-v2), with a correction for the solvent that we fitted to DFT, searched at random for the complexes, intermediates and saddles, with protons passing directly or by way of the other molecules. It kept only paths on which the named etchant breaks the named bond, though a water may bind the centre too, and which leave the cluster's other bonds whole. So an attack by another of the molecules, on another bond or on a capping group may be faster. Most of that search ran on a quicker network that we taught to copy the potential, which then refined the lowest. All structures are closed shells, so no path by way of radicals, or of the solid's own electrons and holes, was searched.", "structures_and_vibrations": "B3LYP-D4 in PySCF, in a C-PCM continuum of water with SMD's radii (but at least 2 Å for metals), then converged the lowest candidates, followed each saddle downhill to both its ends by relaxations in short steps, and gave the vibrations, by differences of its forces. Its basis is def2-SVP on H to F, and def2-TZVP on heavier atoms without the main groups' f functions, with diffuse functions on N, chalcogens and halogens. Every structure, vibration and energy here is from DFT or beyond. ", "energies": "Final energies are single points by PySCF, in the def2-TZVPD basis with density fitting, in SMD's continuum of water at 25 °C, with SMD18's radii for Br and I and at least 2 Å for each metal. Elements past Kr have def2's scalar-relativistic core potentials, and there is no other relativity, no spin–orbit coupling and no counterpoise correction. The second continuum is C-PCM, with 1.2 times the van der Waals radii (1.32 Å for H, and at least 2.4 Å for metals) and no surface tensions. The values in a vacuum are on the same structures. There most ions with two or more negative charges don't bind their last electrons, which only the basis holds in. CCSD(T) is a composite estimate of its basis limit in a vacuum, with ωB97M-V's solvation energy added: Hartree–Fock in quadruple zeta, MP2's correlation extrapolated from triple and quadruple zeta (both by PySCF), and Psi4's DLPNO-CCSD(T) less its local MP2 in triple zeta, with its normal cut-offs, but for a tight one on pairs and looser ones on triples. The bases are jun-cc-pV(n+d)Z for H, B to F and Al to Cl, cc-pwCVnZ for the d block, and aug-cc-pwCVnZ less its highest diffuse shell for the heavier p block, with core potentials from Cu on. The d block's outer cores and the heavier p block's d shells are correlated, and other cores are frozen. On 14 small reactions of ours, the local approximation was 0.014 eV (0.6% of their mean size) from canonical CCSD(T) on average, and at most 0.04 eV (3%), and bound every complex a little too weakly.", "charges_and_bond_orders": "Charges, Wiberg's bond orders (both in intrinsic atomic orbitals) and frontier levels are ωB97M-V's in SMD. Atoms are numbered by their lines in that point's own structure, and angles are in degrees.", "free_energies": "A free energy adds to each method's energy the zero-point and thermal terms of a rigid rotor and harmonic oscillator, with Grimme's free-rotor entropy for soft modes, at 1 mol/L. Each state is the lowest arrangement that was found for it, with no symmetry number or entropy of conformers, so values are for one bond. Changes of conformer and of hydrogen bonds, the moves of protons away from an intermediate's centre or within the reactants' and products' complexes, and a metal's uptake of water are all taken to be fast.", "barriers_and_rates": "The barrier is the largest rise in free energy along the path, from the separate reactants, their complex, or any intermediate that is reached before that rise's top. B3LYP-D4, with estimated thermal terms, judges which minima off the path are so reached. But where such a minimum seemed deep enough to raise the barrier, and its way in lay within about 30 kJ/mol of that top, ωB97M-V at 25 °C settles it for all methods. Every method's barrier is along the path that is lowest by ωB97M-V, which needn't be its own lowest. Rates are Eyring's, with no tunnelling or recrossing. The continuum is that of pure water at 25 °C at every temperature, which is a rough stand-in for a hot or concentrated bath, and its own entropy is counted in the energy. Bringing molecules together costs a gas's entropy here, so a barrier from the separate reactants probably grows too fast with temperature, by roughly 15 kJ/mol in 100 K, and these rates give no reliable activation energy."}, "known_errors": "These calculations missed their check against measurements, in every method. On 31 measured rates of molecules in water, ωB97M-V's barriers are 13 kJ/mol (17%) off on average, which is over a hundredfold in rate. It orders 49 of 53 clearly different pairs of molecules' rates rightly, but its differences are about as far off as the measured ones are large. Against 19 etch rates of Si, Ge and their compounds, each taken as one site's barrier, it's 27 kJ/mol (30%) off, and orders only 16 of 21 clear pairs rightly, so it doesn't predict selectivities. Its 22 activation energies are 30 kJ/mol (51%) too low on average. No molecule tested an oxidation, fluoride's attack on Si, or any bond of Si or Ge but Si–O, and nothing tested HfO₂, ZrO₂, a low-k film or any III–V compound but AlN. For Si–O bonds, ωB97M-V's barriers are 13 kJ/mol (19%) too high on average for four methylsiloxanes with H₃O⁺ and OH⁻, but 30 (30%) too low against six etch rates of silica. In our own tests, three new searches in place of the one, with an earlier and less thorough way of following them up, moved 102 barriers by 4 kJ/mol (6%) on average, 13 of them by over 10, and by at most 26. Converging and vibrating the structures again in a triple-zeta basis on every atom moved 21 smaller cases' barriers by 1.2 kJ/mol (1.4%) on average, and by at most 4. The forces leave out the grid's response. Adding it, on a finer grid, moved 34 structures' free energies by 0.3 kJ/mol on average (0.4% of a typical barrier), and by at most 3.", "separate_reactants": {"about": "The zero of every level is the cluster alone at 1 mol/L, and the etchant together with its waters at 1 mol/L, each in the continuum.", "cluster": {"centre": "Si6", "centre's_charge": 1.98, "centre's_neighbours": [{"atoms": "Si6–O5", "group": "O(Si), which leaves", "length_ang": 1.624, "bond_order": 0.7, "charge": -1.03, "hydrogen_bonds_accepted": 0}, {"atoms": "Si6–O7", "group": "OH", "length_ang": 1.631, "bond_order": 0.75, "charge": -0.92, "hydrogen_bonds_accepted": 0, "angle_from_the_leaving_atom": 113}, {"atoms": "Si6–O8", "group": "OH", "length_ang": 1.633, "bond_order": 0.75, "charge": -0.92, "hydrogen_bonds_accepted": 0, "angle_from_the_leaving_atom": 106}, {"atoms": "Si6–O9", "group": "OH", "length_ang": 1.634, "bond_order": 0.76, "charge": -0.92, "hydrogen_bonds_accepted": 0, "angle_from_the_leaving_atom": 110}], "highest_filled_eV": -11.518, "lowest_empty_eV": 0.468}, "etchant_with_its_waters": {"molecules": "H₃PO₄ + H₂O", "highest_filled_eV": -11.222}}, "mechanism": "associative: the centre takes a new group, and the bond breaks afterwards", "lowest_path_found": [{"point": "the reactants' complex", "molecules": "Si₂H₆O₇ + H₃PO₄ + H₂O", "free_energy_at_25_C_kJ_per_mol": {"ωB97M-V": -4.6, "PBE0-D3(BJ)": -12.0, "r²SCAN-D4": -13.0, "LC-ωPBE-D3(BJ)": -4.3, "ωB97M-V in C-PCM": -10.5}, "energy_without_thermal_terms_by_ωB97M-V_kJ_per_mol": -77.4, "centre": "Si6", "centre's_charge": 1.96, "centre's_neighbours": [{"atoms": "Si6–O5", "group": "O(Si), which leaves", "length_ang": 1.635, "bond_order": 0.7, "charge": -1.02, "hydrogen_bonds_accepted": 0}, {"atoms": "Si6–O7", "group": "OH", "length_ang": 1.625, "bond_order": 0.77, "charge": -0.91, "hydrogen_bonds_accepted": 0, "angle_from_the_leaving_atom": 110}, {"atoms": "Si6–O8", "group": "OH", "length_ang": 1.628, "bond_order": 0.77, "charge": -0.93, "hydrogen_bonds_accepted": 0, "angle_from_the_leaving_atom": 111}, {"atoms": "Si6–O9", "group": "OH", "length_ang": 1.644, "bond_order": 0.71, "charge": -0.89, "hydrogen_bonds_accepted": 1, "angle_from_the_leaving_atom": 109}]}, {"point": "saddle 1", "what": "Between the two ends of its descents, Si6–O10 forms and H25 moves from O15 to O7.", "unstable_mode_per_cm": "150i", "that_mode_mostly_changes": ["Si6–O10", "O7–H25"], "free_energy_at_25_C_kJ_per_mol": {"ωB97M-V": 62.9, "PBE0-D3(BJ)": 58.3, "r²SCAN-D4": 54.0, "LC-ωPBE-D3(BJ)": 61.7, "ωB97M-V in C-PCM": 70.2}, "energy_without_thermal_terms_by_ωB97M-V_kJ_per_mol": -7.6, "centre": "Si6", "centre's_charge": 1.91, "centre's_neighbours": [{"atoms": "Si6–O5", "group": "O(Si), which leaves", "length_ang": 1.633, "bond_order": 0.68, "charge": -1.02, "hydrogen_bonds_accepted": 0}, {"atoms": "Si6–O7", "group": "OH", "length_ang": 1.722, "bond_order": 0.57, "charge": -0.82, "hydrogen_bonds_accepted": 1, "angle_from_the_leaving_atom": 96}, {"atoms": "Si6–O8", "group": "OH", "length_ang": 1.642, "bond_order": 0.76, "charge": -0.91, "hydrogen_bonds_accepted": 0, "angle_from_the_leaving_atom": 117}, {"atoms": "Si6–O9", "group": "OH", "length_ang": 1.645, "bond_order": 0.75, "charge": -0.91, "hydrogen_bonds_accepted": 0, "angle_from_the_leaving_atom": 118}, {"atoms": "Si6–O10", "group": "O(P)", "length_ang": 2.207, "bond_order": 0.26, "charge": -1.02, "hydrogen_bonds_accepted": 0, "angle_from_the_leaving_atom": 88}], "other_changing_bonds": [{"atoms": "O7–H25", "length_ang": 1.358, "bond_order": 0.29}, {"atoms": "O15–H25", "length_ang": 1.096, "bond_order": 0.54}]}, {"point": "intermediate 1", "what": "an adduct", "molecules": "Si₂H₉PO₁₁ + H₂O", "free_energy_at_25_C_kJ_per_mol": {"ωB97M-V": 32.5, "PBE0-D3(BJ)": 29.0, "r²SCAN-D4": 27.3, "LC-ωPBE-D3(BJ)": 31.2, "ωB97M-V in C-PCM": 28.8}, "energy_without_thermal_terms_by_ωB97M-V_kJ_per_mol": -44.5, "centre": "Si6", "centre's_charge": 1.9, "centre's_neighbours": [{"atoms": "Si6–O5", "group": "O(Si), which leaves", "length_ang": 1.636, "bond_order": 0.68, "charge": -1.02, "hydrogen_bonds_accepted": 0}, {"atoms": "Si6–O7", "group": "OH₂", "length_ang": 1.929, "bond_order": 0.38, "charge": -0.7, "hydrogen_bonds_accepted": 0, "angle_from_the_leaving_atom": 87}, {"atoms": "Si6–O8", "group": "OH", "length_ang": 1.668, "bond_order": 0.69, "charge": -0.87, "hydrogen_bonds_accepted": 1, "angle_from_the_leaving_atom": 117}, {"atoms": "Si6–O9", "group": "OH", "length_ang": 1.647, "bond_order": 0.75, "charge": -0.91, "hydrogen_bonds_accepted": 0, "angle_from_the_leaving_atom": 120}, {"atoms": "Si6–O10", "group": "O(P)", "length_ang": 1.776, "bond_order": 0.52, "charge": -0.98, "hydrogen_bonds_accepted": 0, "angle_from_the_leaving_atom": 95}]}, {"point": "saddle 2", "what": "Between the two ends of its descents, H24 moves from O8 to O15 and H26 moves from O15 to O5.", "unstable_mode_per_cm": "322i", "that_mode_mostly_changes": ["O5–H26", "O15–H26"], "free_energy_at_25_C_kJ_per_mol": {"ωB97M-V": 72.0, "PBE0-D3(BJ)": 68.3, "r²SCAN-D4": 62.5, "LC-ωPBE-D3(BJ)": 70.5, "ωB97M-V in C-PCM": 69.8}, "energy_without_thermal_terms_by_ωB97M-V_kJ_per_mol": 4.5, "centre": "Si6", "centre's_charge": 1.87, "centre's_neighbours": [{"atoms": "Si6–O5", "group": "O(Si), which leaves", "length_ang": 1.865, "bond_order": 0.44, "charge": -0.94, "hydrogen_bonds_accepted": 1}, {"atoms": "Si6–O7", "group": "OH", "length_ang": 1.673, "bond_order": 0.69, "charge": -0.88, "hydrogen_bonds_accepted": 1, "angle_from_the_leaving_atom": 92}, {"atoms": "Si6–O8", "group": "OH", "length_ang": 1.661, "bond_order": 0.72, "charge": -0.9, "hydrogen_bonds_accepted": 0, "angle_from_the_leaving_atom": 87}, {"atoms": "Si6–O9", "group": "OH", "length_ang": 1.672, "bond_order": 0.69, "charge": -0.88, "hydrogen_bonds_accepted": 1, "angle_from_the_leaving_atom": 92}, {"atoms": "Si6–O14", "group": "O(P)", "length_ang": 1.8, "bond_order": 0.5, "charge": -0.99, "hydrogen_bonds_accepted": 0, "angle_from_the_leaving_atom": 177}], "other_changing_bonds": [{"atoms": "O5–H26", "length_ang": 1.262, "bond_order": 0.35}, {"atoms": "O15–H26", "length_ang": 1.159, "bond_order": 0.46}]}, {"point": "intermediate 2", "what": "an adduct", "molecules": "Si₂H₉PO₁₁ + H₂O", "free_energy_at_25_C_kJ_per_mol": {"ωB97M-V": 53.5, "PBE0-D3(BJ)": 55.7, "r²SCAN-D4": 52.4, "LC-ωPBE-D3(BJ)": 53.0, "ωB97M-V in C-PCM": 52.4}, "energy_without_thermal_terms_by_ωB97M-V_kJ_per_mol": -10.2, "centre": "Si6", "centre's_charge": 1.89, "centre's_neighbours": [{"atoms": "Si6–O5", "group": "OH(Si), which leaves", "length_ang": 1.923, "bond_order": 0.36, "charge": -0.85, "hydrogen_bonds_accepted": 0}, {"atoms": "Si6–O7", "group": "OH", "length_ang": 1.659, "bond_order": 0.7, "charge": -0.89, "hydrogen_bonds_accepted": 0, "angle_from_the_leaving_atom": 83}, {"atoms": "Si6–O8", "group": "OH", "length_ang": 1.665, "bond_order": 0.7, "charge": -0.88, "hydrogen_bonds_accepted": 1, "angle_from_the_leaving_atom": 89}, {"atoms": "Si6–O9", "group": "OH", "length_ang": 1.651, "bond_order": 0.74, "charge": -0.91, "hydrogen_bonds_accepted": 0, "angle_from_the_leaving_atom": 86}, {"atoms": "Si6–O10", "group": "O(P)", "length_ang": 1.768, "bond_order": 0.53, "charge": -0.98, "hydrogen_bonds_accepted": 0, "angle_from_the_leaving_atom": 178}], "imaginary_modes_counted_as_real_per_cm": ["15i"]}, {"point": "saddle 3", "what": "Between the two ends of its descents, Si6–O5 breaks.", "unstable_mode_per_cm": "98i", "that_mode_mostly_changes": ["O5–Si6"], "free_energy_at_25_C_kJ_per_mol": {"ωB97M-V": 63.1, "PBE0-D3(BJ)": 63.6, "r²SCAN-D4": 60.7, "LC-ωPBE-D3(BJ)": 63.5, "ωB97M-V in C-PCM": 60.1}, "energy_without_thermal_terms_by_ωB97M-V_kJ_per_mol": -2.6, "centre": "Si6", "centre's_charge": 1.92, "centre's_neighbours": [{"atoms": "Si6–O5", "group": "OH(Si), which leaves", "length_ang": 2.21, "bond_order": 0.23, "charge": -0.87, "hydrogen_bonds_accepted": 0}, {"atoms": "Si6–O7", "group": "OH", "length_ang": 1.637, "bond_order": 0.77, "charge": -0.9, "hydrogen_bonds_accepted": 0, "angle_from_the_leaving_atom": 83}, {"atoms": "Si6–O8", "group": "OH", "length_ang": 1.638, "bond_order": 0.76, "charge": -0.9, "hydrogen_bonds_accepted": 0, "angle_from_the_leaving_atom": 81}, {"atoms": "Si6–O9", "group": "OH", "length_ang": 1.692, "bond_order": 0.64, "charge": -0.89, "hydrogen_bonds_accepted": 1, "angle_from_the_leaving_atom": 174}, {"atoms": "Si6–O10", "group": "O(P)", "length_ang": 1.679, "bond_order": 0.6, "charge": -0.97, "hydrogen_bonds_accepted": 0, "angle_from_the_leaving_atom": 80}], "other_imaginary_modes_counted_as_real_per_cm": ["39i"]}, {"point": "the products' complex", "molecules": "SiH₅PO₇ + SiH₄O₄ + H₂O", "free_energy_at_25_C_kJ_per_mol": {"ωB97M-V": 19.8, "PBE0-D3(BJ)": 11.9, "r²SCAN-D4": 12.6, "LC-ωPBE-D3(BJ)": 18.8, "ωB97M-V in C-PCM": 18.3}, "energy_without_thermal_terms_by_ωB97M-V_kJ_per_mol": -49.8, "centre": "Si6", "centre's_charge": 1.97, "centre's_neighbours": [{"atoms": "Si6–O5", "group": "OH(Si), which leaves", "length_ang": 3.807, "bond_order": 0, "charge": -0.87, "hydrogen_bonds_accepted": 1}, {"atoms": "Si6–O7", "group": "OH", "length_ang": 1.624, "bond_order": 0.77, "charge": -0.91, "hydrogen_bonds_accepted": 0}, {"atoms": "Si6–O8", "group": "OH", "length_ang": 1.607, "bond_order": 0.82, "charge": -0.93, "hydrogen_bonds_accepted": 0}, {"atoms": "Si6–O9", "group": "OH", "length_ang": 1.638, "bond_order": 0.73, "charge": -0.88, "hydrogen_bonds_accepted": 1}, {"atoms": "Si6–O14", "group": "O(P)", "length_ang": 1.658, "bond_order": 0.64, "charge": -0.98, "hydrogen_bonds_accepted": 0}]}], "barrier": {"at_25_C_kJ_per_mol": {"ωB97M-V": 76.6, "PBE0-D3(BJ)": 80.3, "r²SCAN-D4": 75.6, "LC-ωPBE-D3(BJ)": 74.8, "ωB97M-V in C-PCM": 80.7}, "range_over_the_methods_kJ_per_mol": 5.9, "that_range_as_percent_of_ωB97M-V's_barrier": 8, "by_ωB97M-V_it_runs": "from the reactants' complex to saddle 2", "its_parts_by_ωB97M-V_kJ_per_mol": {"energy_in_a_vacuum": 170.6, "the_continuum": -88.7, "zero_point_energy": -6.9, "thermal_enthalpy": -1.8, "minus_T_times_entropy": 3.4}, "the_same_rise_by_the_structures'_B3LYP-D4_kJ_per_mol": 89.7}, "rates": [{"celsius": 25, "barrier_by_ωB97M-V_kJ_per_mol": 76.6, "log10_of_the_rate_per_second_with_1_mol_per_L_of_etchant": {"ωB97M-V": -0.6, "PBE0-D3(BJ)": -1.3, "r²SCAN-D4": -0.4, "LC-ωPBE-D3(BJ)": -0.3, "ωB97M-V in C-PCM": -1.3}, "log10_of_the_dilute_rate_constant_from_the_separate_reactants_by_ωB97M-V_L_per_mol_s": 0.2}, {"celsius": 80, "barrier_by_ωB97M-V_kJ_per_mol": 83.9, "log10_of_the_rate_per_second_with_1_mol_per_L_of_etchant": {"ωB97M-V": 0.5, "PBE0-D3(BJ)": 0.9, "r²SCAN-D4": 1.6, "LC-ωPBE-D3(BJ)": 0.7, "ωB97M-V in C-PCM": 0.7}}, {"celsius": 160, "barrier_by_ωB97M-V_kJ_per_mol": 101.3, "log10_of_the_rate_per_second_with_1_mol_per_L_of_etchant": {"ωB97M-V": 0.7, "PBE0-D3(BJ)": 1.2, "r²SCAN-D4": 1.9, "LC-ωPBE-D3(BJ)": 0.9, "ωB97M-V in C-PCM": 0.9}}], "another_path": {"mechanism": "associative: the centre takes a new group, and the bond breaks afterwards", "points": ["the reactants' complex", {"point": "saddle 4", "what": "Between the two ends of its descents, Si6–O14 forms.", "unstable_mode_per_cm": "104i", "that_mode_mostly_changes": ["Si6–O14"], "free_energy_at_25_C_kJ_per_mol": {"ωB97M-V": 39.1, "PBE0-D3(BJ)": 40.0, "r²SCAN-D4": 36.1, "LC-ωPBE-D3(BJ)": 41.5, "ωB97M-V in C-PCM": 29.1}, "energy_without_thermal_terms_by_ωB97M-V_kJ_per_mol": -29.9, "note": "By ωB97M-V, with the thermal terms, it lies under a neighbouring minimum, and so is no barrier from that side.", "centre": "Si6", "centre's_charge": 1.91, "centre's_neighbours": [{"atoms": "Si6–O5", "group": "O(Si), which leaves", "length_ang": 1.647, "bond_order": 0.69, "charge": -1.02, "hydrogen_bonds_accepted": 0}, {"atoms": "Si6–O7", "group": "OH", "length_ang": 1.67, "bond_order": 0.68, "charge": -0.86, "hydrogen_bonds_accepted": 1, "angle_from_the_leaving_atom": 114}, {"atoms": "Si6–O8", "group": "OH", "length_ang": 1.659, "bond_order": 0.71, "charge": -0.88, "hydrogen_bonds_accepted": 1, "angle_from_the_leaving_atom": 121}, {"atoms": "Si6–O9", "group": "OH", "length_ang": 1.678, "bond_order": 0.69, "charge": -0.94, "hydrogen_bonds_accepted": 0, "angle_from_the_leaving_atom": 100}, {"atoms": "Si6–O14", "group": "O(P)", "length_ang": 2.174, "bond_order": 0.24, "charge": -0.99, "hydrogen_bonds_accepted": 0, "angle_from_the_leaving_atom": 81}]}, {"point": "intermediate 3", "what": "an adduct", "molecules": "Si₂H₉PO₁₁ + H₂O", "free_energy_at_25_C_kJ_per_mol": {"ωB97M-V": 40.3, "PBE0-D3(BJ)": 38.0, "r²SCAN-D4": 34.7, "LC-ωPBE-D3(BJ)": 39.4, "ωB97M-V in C-PCM": 31.2}, "energy_without_thermal_terms_by_ωB97M-V_kJ_per_mol": -30.7, "centre": "Si6", "centre's_charge": 1.9, "centre's_neighbours": [{"atoms": "Si6–O5", "group": "O(Si), which leaves", "length_ang": 1.666, "bond_order": 0.66, "charge": -1.02, "hydrogen_bonds_accepted": 0}, {"atoms": "Si6–O7", "group": "OH", "length_ang": 1.685, "bond_order": 0.66, "charge": -0.87, "hydrogen_bonds_accepted": 1, "angle_from_the_leaving_atom": 115}, {"atoms": "Si6–O8", "group": "OH", "length_ang": 1.674, "bond_order": 0.69, "charge": -0.88, "hydrogen_bonds_accepted": 1, "angle_from_the_leaving_atom": 123}, {"atoms": "Si6–O9", "group": "OH", "length_ang": 1.704, "bond_order": 0.65, "charge": -0.95, "hydrogen_bonds_accepted": 0, "angle_from_the_leaving_atom": 96}, {"atoms": "Si6–O14", "group": "O(P)", "length_ang": 1.944, "bond_order": 0.36, "charge": -0.97, "hydrogen_bonds_accepted": 0, "angle_from_the_leaving_atom": 85}]}, {"point": "saddle 5", "what": "Between the two ends of its descents, H26 moves from O15 to O5.", "unstable_mode_per_cm": "174i", "that_mode_mostly_changes": ["O5–H26", "O15–H26"], "free_energy_at_25_C_kJ_per_mol": {"ωB97M-V": 73.3, "PBE0-D3(BJ)": 70.8, "r²SCAN-D4": 65.1, "LC-ωPBE-D3(BJ)": 72.5, "ωB97M-V in C-PCM": 73.5}, "energy_without_thermal_terms_by_ωB97M-V_kJ_per_mol": 3.4, "centre": "Si6", "centre's_charge": 1.88, "centre's_neighbours": [{"atoms": "Si6–O5", "group": "O(Si), which leaves", "length_ang": 1.835, "bond_order": 0.46, "charge": -0.95, "hydrogen_bonds_accepted": 1}, {"atoms": "Si6–O7", "group": "OH", "length_ang": 1.67, "bond_order": 0.7, "charge": -0.89, "hydrogen_bonds_accepted": 1, "angle_from_the_leaving_atom": 89}, {"atoms": "Si6–O8", "group": "OH", "length_ang": 1.675, "bond_order": 0.69, "charge": -0.88, "hydrogen_bonds_accepted": 1, "angle_from_the_leaving_atom": 92}, {"atoms": "Si6–O9", "group": "OH", "length_ang": 1.667, "bond_order": 0.7, "charge": -0.89, "hydrogen_bonds_accepted": 0, "angle_from_the_leaving_atom": 88}, {"atoms": "Si6–O14", "group": "O(P)", "length_ang": 1.813, "bond_order": 0.49, "charge": -0.99, "hydrogen_bonds_accepted": 0, "angle_from_the_leaving_atom": 177}], "other_changing_bonds": [{"atoms": "O5–H26", "length_ang": 1.295, "bond_order": 0.33}, {"atoms": "O15–H26", "length_ang": 1.134, "bond_order": 0.49}]}, "intermediate 2", "saddle 3", "the products' complex"], "barrier_at_25_C_kJ_per_mol": {"ωB97M-V": 77.9, "PBE0-D3(BJ)": 82.7, "r²SCAN-D4": 78.1, "LC-ωPBE-D3(BJ)": 76.8, "ωB97M-V in C-PCM": 84.1}}, "a_third_path": {"mechanism": "associative: the centre takes a new group, and the bond breaks afterwards", "points": ["the reactants' complex", "saddle 4", "intermediate 3", {"point": "saddle 6", "what": "Between the two ends of its descents, Si6–O5 breaks and H25 moves from O15 to O5.", "unstable_mode_per_cm": "472i", "that_mode_mostly_changes": ["O5–H25", "O15–H25"], "free_energy_at_25_C_kJ_per_mol": {"ωB97M-V": 76.2, "PBE0-D3(BJ)": 70.9, "r²SCAN-D4": 65.5, "LC-ωPBE-D3(BJ)": 72.9, "ωB97M-V in C-PCM": 77.2}, "energy_without_thermal_terms_by_ωB97M-V_kJ_per_mol": 8.0, "centre": "Si6", "centre's_charge": 1.89, "centre's_neighbours": [{"atoms": "Si6–O5", "group": "O(Si), which leaves", "length_ang": 1.954, "bond_order": 0.38, "charge": -0.95, "hydrogen_bonds_accepted": 1}, {"atoms": "Si6–O7", "group": "OH", "length_ang": 1.703, "bond_order": 0.64, "charge": -0.95, "hydrogen_bonds_accepted": 0, "angle_from_the_leaving_atom": 177}, {"atoms": "Si6–O8", "group": "OH", "length_ang": 1.66, "bond_order": 0.73, "charge": -0.91, "hydrogen_bonds_accepted": 0, "angle_from_the_leaving_atom": 87}, {"atoms": "Si6–O9", "group": "OH", "length_ang": 1.666, "bond_order": 0.7, "charge": -0.89, "hydrogen_bonds_accepted": 0, "angle_from_the_leaving_atom": 84}, {"atoms": "Si6–O10", "group": "O(P)", "length_ang": 1.704, "bond_order": 0.58, "charge": -0.97, "hydrogen_bonds_accepted": 0, "angle_from_the_leaving_atom": 87}], "other_changing_bonds": [{"atoms": "O5–H25", "length_ang": 1.265, "bond_order": 0.36}, {"atoms": "O15–H25", "length_ang": 1.161, "bond_order": 0.47}]}, "the products' complex"], "barrier_at_25_C_kJ_per_mol": {"ωB97M-V": 80.8, "PBE0-D3(BJ)": 82.8, "r²SCAN-D4": 78.5, "LC-ωPBE-D3(BJ)": 77.2, "ωB97M-V in C-PCM": 87.7}}, "net_reaction": {"about": "That bond's reaction with the neutral reagent, between separate molecules in the continuum with no explicit water, each at 1 mol/L but for water, which is pure. Against eight measured equilibria, ωB97M-V's net reactions are 28 kJ/mol (109%) too favourable for the four in which HF replaces a borate's OH, and 6 (47%) off on average for the rest.", "smiles": "O=P(O)(O)O + O[Si](O)(O)O[Si](O)(O)O >> O=P(O)(O)O[Si](O)(O)O + O[Si](O)(O)O", "free_energy_at_25_C_kJ_per_mol": {"ωB97M-V": 7.5, "PBE0-D3(BJ)": 7.2, "r²SCAN-D4": 7.6, "LC-ωPBE-D3(BJ)": 7.4, "CCSD(T)": 7.5, "ωB97M-V in C-PCM": 6.6}, "energy_without_thermal_terms_by_ωB97M-V_kJ_per_mol": 7.2}, "other_saddles_or_held_points": {"about": "These are the structures' own B3LYP-D4 energies, with no thermal terms, above the reactants' complex. None is on the paths above.", "list": [{"between": ["the products' complex", "intermediate 1"], "is_a_saddle": true, "energy_kJ_per_mol": 104.4, "changing_bonds_ang": ["O–Si 1.89", "O–H 1.27", "O–H 1.15"]}]}, "starts_in_the_search": 9749, "series": ["Si–OSi(OH)₃, with OH or F on the centre, in which what changes is the number of F groups on the centre", "Si(OH)–OSi(OH)₃, with OH or OSi(OH)₃ on the centre, in which what changes is the number of OSi(OH)₃ groups on the centre", "Si(OH)₃ bound to another Si through O, in which what changes is the group that leaves", "Si(OH)₃ bound to a glass's dopant through O, in which what changes is the group that leaves", "Si–OSi(OH)₃, with OH or CH₃ on the centre, in which what changes is the number of CH₃ groups on the centre", "M(OH)₃–OM(OH)₃, in which what changes is the element M", "M(OH)₃–OSi(OH)₃, in which what changes is the element M", "Si(OH)₃–OSi(OH)₃ with each etchant"], "structures_ang": {"the separate cluster": ["O -1.557 0.473 2.389", "Si -0.546 -0.387 1.442", "O -1.241 -1.705 0.764", "O 0.661 -0.760 2.476", "O -0.027 0.503 0.187", "Si 0.542 0.548 -1.333", "O -0.601 0.223 -2.450", "O 1.672 -0.627 -1.416", "O 1.112 2.045 -1.658", "H -2.380 0.815 2.008", "H -1.608 -2.391 1.341", "H 1.400 -1.299 2.157", "H -1.300 0.872 -2.620", "H 2.145 -0.771 -2.250", "H 1.728 2.463 -1.038"], "the reactants' complex": ["O 1.604 0.458 2.124", "Si 1.131 -0.936 1.430", "O -0.515 -0.985 1.520", "O 1.855 -2.195 2.161", "O 1.567 -1.040 -0.138", "Si 1.330 -0.373 -1.612", "O 2.080 -1.251 -2.756", "O 1.862 1.165 -1.659", "O -0.282 -0.372 -1.935", "O -1.640 1.768 -1.167", "P -1.147 2.187 0.259", "O 0.338 2.182 0.397", "O -1.851 3.588 0.386", "O -1.844 1.292 1.345", "O -1.694 -2.233 -0.575", "H -1.378 0.412 1.502", "H -0.994 -1.539 0.849", "H 1.730 -2.338 3.111", "H 3.039 -1.383 -2.711", "H 1.450 1.746 -0.978", "H -0.830 -1.108 -1.555", "H -1.159 0.970 -1.547", "H 1.233 1.257 1.683", "H -1.720 4.052 1.232", "H -1.504 -3.172 -0.733", "H -2.660 -2.151 -0.633"], "saddle 1": ["O 2.407 -1.582 0.000", "Si 1.035 -1.218 0.809", "O 0.259 -2.581 1.336", "O 1.298 -0.268 2.097", "O 0.047 -0.575 -0.289", "Si -1.289 0.260 -0.717", "O -2.238 -1.127 -1.095", "O -1.324 0.912 -2.225", "O -2.252 0.836 0.486", "O -0.168 2.105 -0.257", "P 1.279 2.486 -0.094", "O 1.295 4.072 -0.327", "O 2.154 1.862 -1.286", "O 1.985 2.115 1.170", "O -1.972 -3.219 0.155", "H 3.213 -1.780 0.500", "H 0.669 -3.169 1.989", "H 1.602 0.657 1.869", "H -3.137 -0.977 -1.424", "H -0.895 1.778 -2.284", "H -1.117 -3.075 0.679", "H -1.929 1.665 0.870", "H 2.163 4.488 -0.183", "H 1.756 1.956 -2.168", "H -2.142 -2.296 -0.410", "H -2.696 -3.327 0.799"], "intermediate 1": ["O 1.024 -2.352 0.363", "Si 0.916 -1.167 1.504", "O 0.548 -1.914 2.910", "O 2.292 -0.334 1.713", "O -0.300 -0.236 0.991", "Si -1.043 0.708 -0.120", "O -2.422 -0.639 -0.175", "O -0.699 0.421 -1.727", "O -2.256 1.721 0.345", "O 0.170 2.004 -0.072", "P 1.562 2.282 -0.679", "O 1.745 3.852 -0.765", "O 1.506 1.768 -2.174", "O 2.710 1.737 0.090", "O -1.471 -2.998 -0.656", "H 1.708 -3.033 0.447", "H 0.619 -1.414 3.737", "H 2.488 0.433 1.110", "H -3.211 -0.459 -0.713", "H -1.133 -0.315 -2.182", "H -0.548 -2.922 -0.321", "H -1.987 2.646 0.449", "H 1.071 4.325 -1.284", "H 0.709 1.179 -2.302", "H -2.117 -1.594 -0.365", "H -1.881 -3.699 -0.125"], "saddle 2": ["O 0.520 2.683 0.000", "Si -0.934 2.070 0.428", "O -1.695 2.944 1.567", "O -1.955 1.832 -0.820", "O -0.582 0.560 0.962", "Si 0.232 -0.858 0.065", "O -0.940 -0.843 -1.129", "O 0.044 -1.731 1.466", "O 1.604 0.049 -0.236", "O 2.646 -1.266 -2.316", "P 1.565 -2.425 -2.161", "O 0.354 -2.060 -3.128", "O 2.145 -3.734 -2.516", "O 1.005 -2.280 -0.722", "O -1.222 -0.145 3.181", "H 0.610 3.496 -0.520", "H -1.188 3.354 2.286", "H -2.250 2.549 -1.401", "H -1.539 -0.076 -1.172", "H 0.374 -2.640 1.416", "H 1.543 1.014 -0.110", "H 2.470 -0.555 -1.643", "H -0.322 -1.527 -2.630", "H -0.797 -1.029 3.110", "H -0.751 0.343 3.882", "H -0.936 0.277 2.140"], "intermediate 2": ["O 2.596 1.106 -1.985", "Si 2.505 0.762 -0.397", "O 3.963 0.136 -0.053", "O 2.236 2.031 0.588", "O 1.346 -0.418 -0.115", "Si -0.548 -0.236 -0.388", "O -0.134 1.277 -0.928", "O -0.784 -0.477 1.243", "O -0.425 -1.544 -1.387", "O -2.282 -0.037 -0.673", "P -3.499 0.457 0.136", "O -3.166 2.007 0.332", "O -3.407 -0.213 1.571", "O -4.821 0.212 -0.473", "O 2.132 -2.771 0.416", "H 1.764 1.361 -2.415", "H 4.226 -0.006 0.869", "H 1.354 2.434 0.542", "H -0.856 1.868 -1.187", "H -2.455 -0.372 1.805", "H 1.668 -1.376 0.104", "H -1.270 -1.857 -1.742", "H -3.854 2.516 0.795", "H -0.005 -0.537 1.813", "H 1.460 -3.422 0.156", "H 2.256 -2.902 1.370"], "saddle 3": ["O 1.434 -2.212 2.410", "Si 1.261 -1.061 1.267", "O 1.730 0.304 2.033", "O 2.166 -1.440 -0.027", "O -0.327 -0.966 0.807", "Si -1.135 0.237 -0.861", "O -1.224 -1.224 -1.595", "O -2.204 0.663 0.304", "O -1.597 1.198 -2.175", "O 0.376 0.950 -0.689", "P 1.486 1.549 -1.623", "O 1.952 2.893 -0.943", "O 0.771 1.909 -2.972", "O 2.650 0.648 -1.754", "O -2.150 -1.714 2.528", "H 1.342 -3.144 2.166", "H 1.468 1.155 1.651", "H 2.409 -0.745 -0.684", "H -0.995 -1.989 -1.046", "H -0.222 1.746 -2.916", "H -1.028 -1.236 1.481", "H -2.293 0.867 -2.762", "H 1.270 3.584 -0.857", "H -2.866 1.314 0.025", "H -1.783 -2.322 3.190", "H -2.490 -0.964 3.041"], "the products' complex": ["O -0.820 2.411 3.585", "Si -0.430 1.429 2.349", "O -0.695 -0.052 2.948", "O 1.103 1.669 1.799", "O -1.286 1.736 0.974", "Si -0.590 -1.739 -0.416", "O -2.104 -1.196 -0.638", "O -0.271 -2.964 -1.406", "O -0.435 -2.152 1.161", "O -0.430 1.643 -1.568", "P 0.858 0.740 -1.556", "O 1.971 1.470 -0.724", "O 1.309 0.423 -2.925", "O 0.496 -0.513 -0.680", "O 0.988 -2.250 -3.625", "H -0.714 3.370 3.488", "H -0.603 -0.840 2.366", "H 1.844 1.547 2.414", "H -2.425 -0.433 -0.132", "H 0.211 -2.766 -2.265", "H 0.336 -2.667 1.449", "H -0.820 1.792 -0.661", "H 1.726 1.606 0.236", "H -2.255 1.703 1.012", "H 1.856 -2.671 -3.719", "H 1.179 -1.296 -3.465"], "saddle 4": ["O 0.626 -2.564 1.143", "Si -0.881 -1.939 1.187", "O -0.903 -0.854 2.437", "O -1.937 -3.153 1.468", "O -1.371 -1.313 -0.229", "Si -0.968 -0.123 -1.294", "O -1.386 1.413 -0.789", "O 0.368 -0.253 -2.270", "O -2.119 -0.395 -2.485", "O 1.229 0.833 2.526", "P 1.143 1.259 1.019", "O 2.593 1.701 0.672", "O 0.196 2.509 0.922", "O 0.640 0.158 0.142", "O 2.746 1.212 -1.854", "H 1.324 -1.953 0.855", "H -1.743 -0.430 2.676", "H -1.890 -3.628 2.312", "H -2.114 1.824 -1.280", "H 0.155 -0.464 -3.192", "H -3.001 -0.653 -2.183", "H 0.462 0.236 2.749", "H 2.757 1.588 -0.339", "H -0.542 2.297 0.266", "H 2.700 1.990 -2.432", "H 1.916 0.705 -2.029"], "intermediate 3": ["O 0.603 -2.634 1.195", "Si -0.891 -1.976 1.201", "O -0.896 -0.878 2.444", "O -1.977 -3.163 1.474", "O -1.334 -1.335 -0.220", "Si -0.869 -0.079 -1.211", "O -1.417 1.445 -0.744", "O 0.420 -0.183 -2.274", "O -2.029 -0.365 -2.426", "O 1.202 0.804 2.460", "P 1.105 1.289 0.977", "O 2.551 1.687 0.598", "O 0.176 2.548 0.915", "O 0.550 0.209 0.086", "O 2.776 1.203 -1.879", "H 1.349 -2.056 0.972", "H -1.724 -0.418 2.657", "H -1.944 -3.645 2.314", "H -2.170 1.785 -1.249", "H 0.150 -0.381 -3.184", "H -2.894 -0.661 -2.110", "H 0.434 0.202 2.680", "H 2.720 1.556 -0.427", "H -0.588 2.346 0.277", "H 2.756 1.993 -2.443", "H 1.940 0.709 -2.083"], "saddle 5": ["O -0.578 -2.041 -2.135", "Si 0.419 -2.298 -0.869", "O 1.961 -1.816 -1.136", "O 0.443 -3.876 -0.474", "O -0.054 -1.365 0.398", "Si -0.266 0.458 0.443", "O -1.279 0.334 -0.879", "O 1.361 0.715 0.144", "O -0.839 0.282 1.999", "O -0.315 4.800 0.395", "P 0.021 3.480 -0.174", "O -0.585 3.259 -1.640", "O 1.592 3.295 -0.301", "O -0.514 2.248 0.579", "O -0.545 -2.250 2.593", "H -1.031 -1.173 -2.057", "H 2.431 -2.057 -1.948", "H -0.388 -4.375 -0.453", "H -1.556 1.175 -1.272", "H 1.879 -0.043 -0.181", "H -1.067 1.114 2.439", "H -1.310 -2.854 2.598", "H -0.424 3.982 -2.270", "H 1.809 2.323 -0.230", "H -0.865 -1.367 2.904", "H -0.300 -1.949 1.528"], "saddle 6": ["O -0.099 0.775 3.148", "Si -0.985 0.562 1.795", "O -2.476 0.073 2.243", "O -1.199 1.945 0.921", "O -0.306 -0.482 0.739", "Si 1.530 -0.554 0.074", "O 3.148 -0.559 -0.455", "O 1.512 -2.167 0.471", "O 1.779 0.721 1.115", "O 0.890 -0.190 -1.463", "P -0.193 0.597 -2.243", "O -1.453 -0.169 -2.442", "O 0.422 0.930 -3.657", "O -0.368 2.001 -1.567", "O -1.839 -1.860 -0.526", "H 0.851 0.868 2.944", "H -2.565 -0.637 2.897", "H -1.590 2.737 1.320", "H 3.378 -1.260 -1.080", "H 0.700 -2.496 0.881", "H 2.689 1.054 1.112", "H -0.717 2.021 -0.623", "H -1.794 -1.322 -1.384", "H 1.264 1.420 -3.651", "H -1.100 -1.266 0.143", "H -1.479 -2.744 -0.714"]}, "run_times": ["search by a learned potential (OrbMol-v2) plus a model of solvation (26 atoms): 800 s on 32 vCPUs (AMD EPYC).", "convergence of saddles, with the descents to their ends, by B3LYP-D4 in C-PCM water, in PySCF, 7 runs (26 atoms): 742 to 1,779 s each on 16 vCPUs (AMD EPYC, Intel Xeon).", "relaxation of the lowest candidates by B3LYP-D4 in C-PCM water, in PySCF, 6 runs (26 atoms): 131 to 569 s each on 16 vCPUs (AMD EPYC, Intel Xeon).", "vibrations by B3LYP-D4 in C-PCM water, in PySCF, 12 runs (26 atoms): 503 to 1,021 s each on 32 vCPUs (AMD EPYC, Intel Xeon).", "def2-TZVPD single points in PySCF, in four functionals in SMD water, and in ωB97M-V also in C-PCM and a vacuum, 14 runs (26 atoms): 610 to 863 s each on 8 vCPUs (AMD EPYC, Intel Xeon).", "search by a learned potential (OrbMol-v2) plus a model of solvation, 4 runs (11 to 15 atoms): 87 to 210 s each on 16 vCPUs (AMD EPYC).", "relaxation of the lowest candidates by B3LYP-D4 in C-PCM water, in PySCF, 2 runs (14 to 15 atoms): 173 to 308 s each on 8 vCPUs (Intel Xeon).", "vibrations by B3LYP-D4 in C-PCM water, in PySCF, 2 runs (14 to 15 atoms): 172 to 196 s each on 16 vCPUs (AMD EPYC).", "relaxation of the lowest candidates by B3LYP-D4 in C-PCM water, in PySCF, 3 runs (8 to 11 atoms): 57 to 184 s each on 4 vCPUs (AMD EPYC).", "vibrations by B3LYP-D4 in C-PCM water, in PySCF, 3 runs (8 to 11 atoms): 62 to 162 s each on 4 vCPUs (AMD EPYC).", "search by a learned potential (OrbMol-v2) plus a model of solvation, 2 runs (8 to 9 atoms): 161 to 208 s each on 4 vCPUs (AMD EPYC).", "def2-TZVPD single points in PySCF, in four functionals in SMD water, and in ωB97M-V also in C-PCM and a vacuum, 5 runs (8 to 15 atoms): 99 to 320 s each on 4 vCPUs (AMD EPYC, Intel Xeon)."]}